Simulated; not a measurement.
{"formula": "C8H8BrNO2", "space_group": "P2_1", "property": "refractive index and optical absorption", "method": {"name": "r²SCAN+rVV10 by independent particles, moved to HSE06's gap, without excitons, local fields, phonons or spin–orbit coupling", "program": "dft", "known_error": "In our tests on three crystals of molecules or rare-gas atoms the refractive index was 6 to 9% too high, partly because their relaxed cells are denser than the measured ones."}, "notes": ["Local fields, which are strong in a molecule or a molecular ion, would lower the index most along its bonds, and can halve the birefringence, though they hardly changed a carbonate's.", "The onsets rest on HSE06's gap, which is too narrow in such crystals, and leave out excitons, which lower a real edge and so take back much of that error, or reverse it. In our two tests, that gap lay 0.3 and 0.4 eV above the measured edge of absorption.", "The remaining notes are on the crystal's structure and ground state.", "In a crystal of molecules, the gap in r²SCAN+rVV10 was typically 35 to 45% narrower than by G₀W₀ in our tests."], "values": {"refractive_index_at_long_wavelengths": 1.8, "electronic_permittivity": 3.26, "refractive_index_at_589_nm": 1.87, "refractive_index_at_589_nm_by_polarisation": {"at 19° from a": 1.6, "along b": 1.94, "at 11° from c": 2.04}, "birefringence_at_long_wavelengths": 0.379, "birefringence_at_589_nm": 0.433, "abbe_number": 15, "onset_of_direct_absorption_at_1_per_μm_eV": 3.57, "onset_above_band_gap_eV": 0.23, "onset_of_direct_absorption_at_10_per_μm_eV": 3.58, "direct_absorption_at_589_nm_per_μm": 0, "efficiency_of_an_ideal_solar_cell_0.5_μm_thick_by_direct_absorption_percent": 0.9}, "structure": {"cell": {"a": 3.81, "b": 9.114, "c": 11.764, "beta": 98.05}, "sites": [["C", "2a", 0.0077, 0, 0.205], ["C", "2a", 0.05, 0.082, 0.3062], ["C", "2a", 0.104, 0.0595, 0.1064], ["C", "2a", 0.1771, 0.2231, 0.3074], ["C", "2a", 0.2446, 0.2024, 0.1044], ["C", "2a", 0.2738, 0.286, 0.2072], ["C", "2a", 0.4077, 0.4364, 0.2101], ["C", "2a", 0.4998, 0.1562, 0.6853], ["H", "2a", 0.0662, -0.0033, 0.0275], ["H", "2a", 0.1025, 0.3904, 0.7969], ["H", "2a", 0.2085, 0.2867, 0.3857], ["H", "2a", 0.2139, 0.1574, 0.685], ["H", "2a", 0.3755, 0.1788, 0.9447], ["H", "2a", 0.3704, 0.7207, 0.2426], ["H", "2a", 0.4824, 0.3466, 0.0094], ["H", "2a", 0.4349, 0.6987, 0.3954], ["O", "2a", 0.3711, 0.508, 0.3073], ["O", "2a", 0.4597, 0.9954, 0.8675], ["N", "2a", 0.3318, 0.2551, 0.0038], ["Br", "2a", 0.0702, 0.4975, 0.5569]], "relaxed_in": "r²SCAN+rVV10", "starting_structure": "a measured one from the Crystallography Open Database"}, "ground_state": {"method": "r²SCAN+rVV10", "program": "dft", "energy_above_hull_meV_per_atom": 258, "magnetic_order": "none"}, "notes_on_the_results": {"notes": ["Every transition is moved up by 0.77 eV, which makes the least direct gap 3.57 eV, as in HSE06. The band gap in HSE06 is 3.35 eV, and without phonons nothing is absorbed between the two.", "The transition across r²SCAN+rVV10's least direct gap, at Γ, is weak: its Kane energy 2|p|²/m is 0.20 eV, as a mean over polarisations. The first transition at that point whose mean Kane energy is 1 eV or more lies 1.21 eV higher. But absorption is strong just above that gap, so the transition across the least direct gap doesn't describe the edge.", "The polarisations' onsets lie close together: their spread, from where one reaches 1 per μm to where all do, is 0.04 eV.", "Up to 11 eV, the mean ε₂, smoothed by 0.1 eV, has 6 peaks, of which the lowest in energy and the most prominent are 3.4 at 3.7 eV, 3.3 at 4.9 eV, 3.2 at 6.6 eV and 2.5 at 8.9 eV.", "The remaining notes are on the crystal's structure and ground state.", "Its volume ends 8% smaller than in the measured structure from which it began. The calculation leaves out thermal and zero-point expansion."]}, "run_times": {"this_property": ["HSE06 single point with band energies (40 atoms, 24 k-points, bands at 5 k-points): 43 s on 16 vCPUs (AMD EPYC).", "r²SCAN+rVV10 single point with independent-particle optics (40 atoms, 48 k-points, 162 bands, k·p interpolation between the k-points): 39 s on 16 vCPUs (AMD EPYC).", "r²SCAN+rVV10 single point with independent-particle optics (40 atoms, 48 k-points, 1 k-point for the optics, 57 empty bands): 32 s on 16 vCPUs (AMD EPYC).", "Together these used 30 vCPU-minutes."]}}